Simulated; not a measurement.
{"formula": "Mg3Si4O10(OH)2", "space_group": "P-1", "property": "lattice thermal conductivity", "of": {"temperature_K": 300}, "method": {"name": "the phonons' Boltzmann equation with three-phonon, four-phonon and isotope scattering, and wave-like tunnelling between branches, on forces from r²SCAN+rVV10", "program": "The DFT code, and phono3py 4.13, with our own scripts for the force constants, the four-phonon rates and the isotopes' scattering", "known_error": "In our test of r²SCAN+rVV10 near 300 K on 14 crystals of layers or chains, and none of molecules, it was typically a factor of 1.4 from the measured value, and mostly too high. None of those was a metal or a magnet, or held hydrogen. Our first tests had four-phonon rates from the quartic constants alone. With this record's method, on r²SCAN's or r²SCAN+rVV10's forces from the DFT code, 68 crystals' conductivities near 300 K lay a median of 12% above their measured values, and missed them by a factor of 1.3 on average. Most of those have no molecular ion."}, "notes": ["The conductivity is a mean over directions, for the perfect lattice as it is at 0 K, whether or not that survives to this temperature.", "The force constants were fitted to the forces in 142 randomly displaced supercells, with Born charges found by perturbation theory with r²SCAN.", "Across weak bonds the value is the least sure: in three layered crystals, other random supercells moved it by 11 to 24%, and the ratio of the best direction to the worst by up to 37%.", "The strongest bonds set the cubic forces' share, which says little of a loosely held atom.", "The carriers' medians are weighted by the heat that each mode carries, and that of the free path needn't be the product of the other two. These medians follow whichever modes still carry the heat, so more scattering can raise them.", "The carriers' speed along a direction is only its part that way, and the figures that name no direction are of the mean.", "Branches are counted from the lowest at each wavevector.", "The phonons' mesh has 245 wavevectors, and a listed mode's share of the heat is that of all its equivalent wavevectors together. The modes nearest Γ also stand for the longer waves that the mesh misses, so their shares, and those of the lowest frequencies, depend on the mesh.", "Tunnelling between branches is in the conductivity, and is left out of the shares of the heat and of the medians.", "The crystal is taken as perfectly ordered, and any mixing of its elements on one kind of site, as in a solid solution, would usually lower the conductivity, and greatly if their masses differ widely.", "Hydrogen's zero-point motion is large, and its effect on the force constants is left out. In our test, r²SCAN gave LiH 1.5 times its measured conductivity, and NaH 3 times a pressed pellet's.", "An element's sites are numbered in the order in which the structure lists them.", "Wavevectors q are in the reciprocal axes of the conventional cell.", "The remaining notes are on the crystal's structure and ground state.", "The gap in r²SCAN+rVV10 is typically 20 to 30% too narrow, by our tests."], "caution": "Some of these results are doubtful; see the notes after them.", "values": {"conductivity_W_per_m_K": 17, "conductivity_by_axis_W_per_m_K": {"a": 24, "b": 25, "c": 2.8}, "principal_conductivities_W_per_m_K": [2.1, 23, 25], "isotopically_pure_conductivity_W_per_m_K": 17, "conductivity_in_100_nm_grains_W_per_m_K": 12, "conductivity_by_axis_within_one_100_nm_grain_W_per_m_K": {"a": 18, "b": 18, "c": 1.7}, "frequency_below_which_heat_is_carried_in_100_nm_grains_cm-1": {"50%": 146, "90%": 302}, "percent_of_heat_by_the_lowest_three_branches_in_100_nm_grains": 53, "lattice_thermal_diffusivity_mm2_per_s": 7.0, "isochoric_heat_capacity_MJ_per_m3_K": 2.39, "heat_carriers": {"median_free_path_nm": 28, "median_speed_km_per_s": 4.3, "median_lifetime_ps": 5.3, "percent_of_heat_capacity_that_carries_half_the_heat": 3.3}, "heat_carriers_along_the_best_direction": {"median_speed_km_per_s": 3.9, "median_lifetime_ps": 5.0, "percent_of_heat_capacity_that_carries_half_the_heat": 2.3}, "heat_carriers_along_the_worst_direction": {"median_speed_km_per_s": 2.6, "median_lifetime_ps": 28, "percent_of_heat_capacity_that_carries_half_the_heat": 0.08}, "frequency_below_which_heat_is_carried_cm-1": {"50%": 132, "90%": 280}, "percent_of_heat_by_frequency_cm-1": {"0 to 50": 10, "50 to 100": 25, "100 to 150": 29, "150 to 200": 10, "200 to 250": 13, "250 to 300": 6, "300 to 350": 4, "over 350": 4}, "percent_of_heat_by_branch": {"1": 23, "2": 22, "3": 16, "4": 2, "5": 4, "6": 4, "7 to 63": 28}, "modes_that_carry_the_most_heat": [{"branch": 3, "at": "q = (0, 0, 1/5)", "equivalent_wavevectors": 2, "frequency_cm-1": 32, "speed_km_per_s": 4.0, "lifetime_ps": 56, "percent_of_heat": 1.3}, {"branch": 1, "at": "q = (0, 1/7, 0)", "equivalent_wavevectors": 2, "frequency_cm-1": 38, "speed_km_per_s": 4.4, "lifetime_ps": 31, "percent_of_heat": 1.2}, {"branch": 1, "at": "q = (1/7, 1/7, 0)", "equivalent_wavevectors": 2, "frequency_cm-1": 33, "speed_km_per_s": 4.3, "lifetime_ps": 32, "percent_of_heat": 1.2}, {"branch": 1, "at": "q = (1/7, 0, 0)", "equivalent_wavevectors": 2, "frequency_cm-1": 38, "speed_km_per_s": 4.3, "lifetime_ps": 30, "percent_of_heat": 1.1}, {"branch": 3, "at": "q = (1/7, 1/7, 0)", "equivalent_wavevectors": 2, "frequency_cm-1": 91, "speed_km_per_s": 7.2, "lifetime_ps": 10, "percent_of_heat": 1.1}, {"branch": 1, "at": "q = (1/7, 0, 1/5)", "equivalent_wavevectors": 2, "frequency_cm-1": 44, "speed_km_per_s": 4.2, "lifetime_ps": 29, "percent_of_heat": 1.0}, {"branch": 2, "at": "q = (0, 0, 1/5)", "equivalent_wavevectors": 2, "frequency_cm-1": 23, "speed_km_per_s": 2.9, "lifetime_ps": 77, "percent_of_heat": 0.9}, {"branch": 1, "at": "q = (1/7, 1/7, 1/5)", "equivalent_wavevectors": 2, "frequency_cm-1": 40, "speed_km_per_s": 4.5, "lifetime_ps": 23, "percent_of_heat": 0.9}], "heat_capacity_weighted_anharmonic_linewidth_percent_of_frequency": 0.9, "cubic_forces_at_classical_thermal_displacements_percent_of_harmonic": 14, "four_phonon_percent_of_heat_carrying_phonons_scattering": 4, "tunnelling_percent_of_conductivity": 3}, "measured": ["Measured: thermal conductivity 2.97 W/(m K) (talc, polycrystal, 293 K, natural aggregate, density 2.79 g/cm3).", "Measured: thermal conductivity 11.5 W/(m K) (talc, in the basal plane, parallel to cleavage plane, average).", "Measured: thermal conductivity 6.1 W/(m K) (talc, polycrystal, 298 K).", "Measured: thermal conductivity 5.19 W/(m K) (talc, 298 K, natural)."], "structure": {"cell": {"a": 5.274, "b": 5.273, "c": 9.343, "alpha": 84.03, "beta": 79.78, "gamma": 60.15}, "sites": [["Mg", "1a", 0, 0, 0], ["Mg", "2i", 0.3334, 0.3334, 0.9998], ["H", "2i", 0.0649, 0.3403, 0.7808], ["Si", "2i", 0.2464, 0.9888, 0.2952], ["Si", "2i", 0.4206, 0.6781, 0.7048], ["O", "2i", 0.0335, 0.3379, 0.8854], ["O", "2i", 0.1044, 0.8795, 0.6466], ["O", "2i", 0.2987, 0.9958, 0.1188], ["O", "2i", 0.3689, 0.6717, 0.8812], ["O", "2i", 0.3633, 0.1849, 0.3555], ["O", "2i", 0.4282, 0.6532, 0.3535]], "relaxed_in": "r²SCAN+rVV10", "starting_structure": "a measured one from the Crystallography Open Database"}, "ground_state": {"method": "r²SCAN+rVV10", "program": "dft", "energy_above_hull_meV_per_atom": 0, "magnetic_order": "none"}, "notes_on_the_results": {"notes": ["The isotopes' scattering is by Tamura's formula, with each atom's density of modes from our own sum over 15,873 wavevectors, in place of phono3py's widths.", "The four-phonon rates are our own sum of the golden rule. Beside the quartic constants, their amplitude has the cubic ones in second order, which cancel much of the quartic term where stiff bonds swing.", "Resonances, which the three-phonon rates already count, are subtracted from the four-phonon ones, and a rate that then falls below zero is set to zero.", "The direction of the lowest principal value lies 1° from the normal to a and b.", "The mean conductivity may not be converged, since in the relaxation-time approximation it changes by 17% between a coarser mesh of phonons and this one.", "The value along a is rough, since in the relaxation-time approximation it changes by 20% between a coarser mesh of phonons and this one.", "The conductivity would be 5% higher without four-phonon scattering, and 10% lower in the relaxation-time approximation.", "Our own correction for the longest sound waves, which phono3py's mesh samples poorly, gives 9% of the conductivity.", "The grains' walls are taken to scatter every phonon. The conductivity in grains includes 0.58 W/(m K) of tunnelling, which was calculated again with the walls' scattering added to the modes' widths. The values by axis within one grain include tunnelling.", "Tunnelling isn't calculated again for the mean values without four-phonon scattering and with one isotope of each element, but is held at 0.57 W/(m K).", "By the fitted force constants, the lowest optical mode at Γ is 110 cm⁻¹, moving the atoms mostly along a, with 54% of its kinetic energy on O (20% on O2 and 16% on O6) and 46% on Si (24% on Si2 and 22% on Si1); and the lowest mode of the waves that double the cell, at q = (0, 0, 1/2), is 17 cm⁻¹, with 50% of its kinetic energy on O, 30% on Si (15% on Si1 and 15% on Si2) and 19% on Mg (13% on Mg2). Under 40 cm⁻¹ the fit can be off by tens of cm⁻¹, and can hide a weak instability. A mode can be low because its atoms are heavy, so these shares needn't show which atom is held most loosely.", "In its harmonic spectrum, by frozen waves, a mode at Γ or on the zone's boundary is too soft, beside the calculation's noise, to be sure of its frequency or that it's real."]}, "run_times": {"this_property": ["Drawing of randomly displaced supercells: 3 s on 4 vCPUs (AMD EPYC).", "r²SCAN+rVV10 single point, 146 runs: from 6 s (63 atoms, 2×2×2 k-mesh) to 19 s (105 atoms, 2×2×2 k-mesh) on 16 vCPUs (AMD EPYC), summing to 25 min.", "r²SCAN DFPT permittivity and Born charges with their ground state (21 atoms, 60 k-points, further k-points of its own for the field's response): 15 s on 16 vCPUs (AMD EPYC).", "phono3py and our own script, phonon Boltzmann transport with three-phonon scattering and randomly sampled four-phonon processes, after a fit of force constants to given forces (21 atoms, 245 three-phonon q-points): 51 min on 16 vCPUs (AMD EPYC).", "Together these used 20 vCPU-hours."]}}